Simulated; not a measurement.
{"material": "amorphous Hf₆₈Zr₁₇Al₁₀Si₅ oxynitride with 20% N", "nominal_atomic_percent": {"Al": 3.61, "Hf": 24.52, "N": 12.79, "O": 51.15, "Si": 1.8, "Zr": 6.13}, "how_its_cells_were_made": "The learned potential PET-MAD-S 1.6 cooled 6 melts of about 98 atoms (starting temperature 4100 to 4500 K) at 91 to 98 K/ps, with its pressure corrected to DFT's, to 45% of their starting temperature, and then to 300 K in a few ps. VASP, in r²SCAN+rVV10 without spin, then relaxed each glass's atoms and volume at 0 K. Springs kept the hot anions from pairing. So fast a quench leaves more disorder than a real glass has, and the composition may really crystallise or unmix.", "cell": "Number 1 of 6. One cell's values scatter about the glass's.", "atoms_in_the_cell": {"Al": 3, "Hf": 25, "N": 13, "O": 51, "Si": 2, "Zr": 6}, "structure": {"method": "A learned potential's quench, last relaxed in r²SCAN+rVV10 by our DFT code.", "cubic_cell_side_angstrom": 10.868, "positions_angstrom": {"Al": [[10.65, 0.6, 8.97], [4.58, 3.08, 10.77], [8.01, 6.8, 8.46]], "Hf": [[8.17, 1.92, 0.43], [5.2, 10.79, 10.49], [10.22, 1.99, 3.14], [7.38, 3.93, 9.03], [2.62, 1.95, 4.98], [5.45, 7.66, 3.02], [2.55, 3.28, 2.01], [4.89, 4.46, 5.1], [10.55, 2.29, 6.23], [5.8, 7.04, 10.66], [0.43, 9.71, 4.65], [0.06, 5.77, 8.09], [7.03, 10.36, 2.21], [1.31, 4.85, 5.19], [8.61, 9.56, 10.32], [8.78, 4.55, 4.02], [2.19, 5.69, 10.54], [2.43, 10.54, 7.02], [5.72, 9.01, 7.87], [0.89, 6.78, 2.67], [4.47, 5.31, 8.07], [6.51, 4.39, 1.84], [2.27, 3.03, 8.56], [8.8, 7.6, 2.63], [5.15, 2.03, 7.37]], "N": [[6.91, 0.9, 6.37], [8.95, 2.69, 4.9], [5.12, 8.73, 9.83], [7.07, 0.17, 0.22], [4.47, 3.25, 8.93], [5.09, 9.65, 1.63], [5.87, 4.12, 6.87], [6.53, 3.34, 0.09], [3.06, 1.73, 7.09], [8.6, 3.82, 2.1], [10.48, 8.12, 3.6], [0.78, 2.79, 4.52], [0.66, 3.87, 7.05]], "O": [[1.31, 7.33, 8.95], [6.83, 6.39, 1.68], [4.29, 8.76, 4.2], [1.49, 5.02, 1.63], [4.71, 7.21, 7.34], [1.72, 7.34, 0.85], [4.15, 6.02, 10.04], [2.35, 9.49, 10.03], [7.71, 10.12, 8.44], [2.36, 5.1, 8.54], [4.19, 1.41, 0.38], [5.09, 6.33, 4.42], [0.38, 2.71, 1.57], [10.51, 9.0, 10.29], [8.32, 6.48, 4.42], [10.82, 0.21, 3.33], [9.06, 3.47, 10.26], [4.83, 2.33, 5.18], [7.14, 8.67, 3.42], [9.92, 6.35, 1.53], [8.57, 9.18, 1.42], [10.71, 5.13, 3.7], [1.78, 8.78, 5.96], [0.84, 0.62, 6.03], [0.99, 1.76, 9.19], [2.7, 3.62, 10.79], [6.6, 3.97, 3.88], [9.66, 7.43, 8.0], [2.37, 9.53, 2.39], [7.33, 7.76, 7.08], [0.27, 5.12, 10.05], [0.72, 10.05, 8.27], [2.91, 10.84, 4.95], [4.51, 3.88, 1.69], [3.01, 3.94, 4.07], [2.13, 6.62, 4.22], [4.1, 9.45, 6.79], [8.81, 5.15, 8.21], [2.96, 1.55, 2.94], [9.71, 9.52, 5.78], [0.02, 6.29, 6.09], [9.49, 1.07, 7.64], [7.74, 7.7, 10.0], [9.5, 0.62, 10.3], [4.38, 7.09, 1.41], [3.32, 5.35, 6.21], [7.29, 1.95, 8.68], [6.45, 5.79, 9.09], [5.13, 0.21, 8.5], [8.27, 1.2, 2.43], [5.9, 0.49, 3.56]], "Si": [[7.87, 0.72, 7.73], [0.98, 8.85, 9.41]], "Zr": [[3.2, 8.71, 0.8], [10.26, 4.4, 0.86], [3.9, 10.61, 3.17], [9.21, 7.67, 5.99], [3.48, 7.6, 5.68], [6.87, 1.86, 4.65]]}}, "density": {"method": "The volume that VASP's r²SCAN+rVV10 gave after the learned potential's quench.", "known_error": "It was 4% from the measured density (root mean square) in 45 oxide glasses and dense films.", "g_per_cm3": 7.95}, "thermal_conductivity": {"method": "Calculated by the harmonic theory of Allen and Feldman, in r²SCAN+rVV10 without spin, by our plane-wave PAW DFT code. That relaxed the cell's atoms again at its volume, to 0.003 eV/Å, and found its force constants by perturbation theory, at 500 eV and Γ. They were interpolated to 4×4×4 wavevectors, with the long-ranged forces of the Born charges. A mode's diffusivity sums its couplings to the others by the heat flux, and we gave that sum's delta function a Gaussian's standard deviation of 1.2 meV, which is four spacings of the lower half of the modes. The modes have Bose–Einstein statistics, and the structure is frozen at every temperature. Anharmonicity, the long free paths of sound waves, any electrons' heat and a film's interfaces are left out.", "known_error": "It usually reads low, and it failed its check on films. For about 55 bulk oxide glasses at room temperature, it gave a median 0.8 of the measured value, and 0.65 to 1.1 for eight in ten. About a quarter of those were measured as diffusivities, which we multiplied by our own heat capacities. For 19 oxide and nitride films the median was 0.8 too, but that range was 0.5 to 1.6, and it predicted the changes between one laboratory's films no better than assuming none. In–Zn and In–Ga–Zn oxides read 0.45 to 0.75, and no oxide of Hf or Zr could be checked. Other temperatures are nearly unchecked, and the cold values can be much lower still, as Si₃N₄'s was at 100 K.", "at_300_k_w_per_m_k": 0.765, "along_x_y_and_z_at_300_k_w_per_m_k": [0.752, 0.794, 0.751], "by_temperature_w_per_m_k": {"100 K": 0.367, "150 K": 0.509, "200 K": 0.621, "250 K": 0.705, "300 K": 0.765, "400 K": 0.843, "500 K": 0.886, "600 K": 0.913}}, "dielectric_response": {"method": "Perturbation theory in r²SCAN+rVV10 by our DFT code, on a shifted 2×2×2 mesh, with the ions' part from the harmonic modes at Γ. One soft mode can dominate that part in a cell.", "known_error": "These weren't themselves checked against measurements. In 356 oxide cells both constants were a median 2% above those of a method in VASP, whose static constant erred by about 25% against measured oxides. That one was 1.6 to 1.8 times too high for five of nine films with much La or Zr, and only 0.4 to 0.6 of the four highest measured constants, those of Nb₂O₅, SrTa₂O₆, LaLuO₃ and a bismuth borate.", "electronic_dielectric_constant": 4.68, "static_dielectric_constant": 19.6, "mean_born_charges_e": {"Al": 2.96, "Hf": 4.75, "N": -2.99, "O": -2.48, "Si": 3.88, "Zr": 4.98}}, "run_times": ["r²SCAN+rVV10 relaxation, perturbation theory with a field and Allen–Feldman sums in our DFT code (100 atoms): 850 s on 16 vCPUs (AMD EPYC)."]}